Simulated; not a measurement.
{"formula": "BaPo", "space_group": "Fm-3m", "property": "spin–orbit splittings at the band edges", "method": {"name": "r²SCAN with spin–orbit coupling", "program": "dft", "known_error": "In our tests on 11 semiconductors with no atom heavier than tellurium, r²SCAN's split-off energies were typically 5% under the measured ones (in Carrier and Wei, arXiv:cond-mat/0403409), while its gaps are usually too narrow, and its spin splittings have had only one test against measurement (Sakano et al., arXiv:1205.3005)."}, "notes": ["The bands, and so the gap, were made self-consistent with spin–orbit coupling, with no atom moved.", "The crystal has an inversion, which with time reversal keeps every level twofold, so no band's spins are split.", "The remaining notes are on the crystal's structure and ground state.", "Nearly all the compounds of Po from which the hull is built are copies of like elements' compounds, so a missing competing phase is likelier than usual.", "Without spin–orbit coupling, the gap in r²SCAN+rVV10 of a compound of Pb, Bi or Po can be far wider than the real one, as it is in PbTe and Bi₂Te₃.", "With spin–orbit coupling a gap in r²SCAN+rVV10 is usually too narrow, so it needn't be nearer the real one than the gap without."], "values": {"r²SCAN_gap_without_the_coupling_eV": 1.79, "r²SCAN_gap_with_the_coupling_eV": 1.06, "valence_top_at": "Γ", "conduction_bottom_at": "X", "valence_split_off_energy_eV": 2.5, "valence_spin_splitting_meV": 0, "valence_spin_splitting_coefficient_α_eV_Å": 0, "conduction_spin_splitting_meV": 0, "conduction_spin_splitting_coefficient_α_eV_Å": 0}, "structure": {"cell": {"a": 7.148}, "sites": [["Ba", "4a", 0, 0, 0], ["Po", "4b", 0.5, 0.5, 0.5]], "relaxed_in": "r²SCAN+rVV10", "starting_structure": "a calculated one from the Materials Cloud three-dimensional crystals database, as copied in the data set Massive Atomic Diversity"}, "ground_state": {"method": "r²SCAN+rVV10", "program": "dft", "energy_above_hull_meV_per_atom": 0, "magnetic_order": "none"}, "notes_on_the_results": {"notes": ["Without the coupling, the valence edge at Γ is a threefold level. With it, the edge there is fourfold, counting spins, and a twofold level lies 2.50 eV lower, which is the split-off energy.", "Without the coupling, the conduction edge isn't a threefold level that lies clear of the other bands, so it gets no split-off energy."]}, "run_times": {"this_property": ["r²SCAN single point, 2 runs (2 atoms): 2 s (5×5×5 k-mesh) and 2 s (432 k-points) on 4 vCPUs (Intel Xeon).", "r²SCAN single point with band energies, 2 runs (2 atoms, 5×5×5 k-mesh): 2 s (bands at 29 k-points) and 3 s (bands at 5 k-points) on 4 vCPUs (Intel Xeon).", "r²SCAN+SOC single point with band energies (2 atoms, 5×5×5 k-mesh, with a search for the band edges over many further k-points): 13 s on 4 vCPUs (AMD EPYC).", "Together these used 88 vCPU-seconds."]}}